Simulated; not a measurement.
{"property": "formation energy and charge levels of a defect in a 2D semiconductor or insulator", "host": "monolayer ZrSe₂ (1T)", "formula": "ZrSe2", "defect": "Cu on a site of Zr", "symbol": "Cu_Zr", "series": ["Atoms on a site of Zr, in monolayer ZrSe₂, with what is put in changing", "Monolayers with Cu on the site of a cation, with the host changing"], "method": "Plane-wave PAW DFT in our DFT code, on a free-standing monolayer that repeats only in its plane, with no symmetry and no vibrations. r²SCAN+rVV10 made 92 rough relaxations in a cell of 36 sites at one k-point, from different sites, remade bonds, random moves and net spins, and from the lowest neutral shapes among 120 relaxations in a learned potential. The search had no starts from the learned potential PET-MAD. In 3,051 other cases its starts gave a neutral form over 0.1 eV (4% of a typical gap) below the other first starts' in 1.0%, and such a form of another defect in 2.4%. That test covered only neutral states. r²SCAN+rVV10 relaxed the lowest few at each charge in the main cell of 108 sites at Γ, and HSE06, which has no dispersion here, relaxed the lowest few of those, and each charge's shape at the next. r²SCAN+rVV10 also tried HSE06's lowest. rev-vdW-DF2 relaxed only r²SCAN+rVV10's lowest, or failing that HSE06's. Each of these three functionals has its own lattice, which is held. Forces were brought under 0.025 eV/Å. The charges from −2 to +2 were tried. The screened hybrid is a single point on HSE06's structure. It is r²SCAN with a share of exact exchange that follows the sheet's calculated screening, from 7% at short range to 100% at long range. Spin–orbit coupling is only in the values that name it, which are single points with any moment along the normal. Each listed charge's lowest state in the main cell was tested by our DFT code's search for lower electronic states. A charged cell is corrected to a lone defect by our own form of the dielectric-slab correction (after Komsa and others, Phys. Rev. X 4, 031044), with r²SCAN+rVV10's static polarisabilities and the far atoms' potentials.", "lab_check_and_known_error": "This kind missed its lab check for levels, sites and ionisation energies, and passed it for the type of doping. The levels were measured by tunnelling in Mo and W dichalcogenides on substrates, while these sheets are free, and are themselves uncertain by 0.1 to 0.35 eV. With spin–orbit shifts added, HSE06's one-electron levels missed 21 measured depths by 0.30 eV on average (14% of the gap, against a mark of 10%), mostly by being shallower, and ordered 87% of clearly different pairs rightly. Its charge transition levels missed 12 by 0.29 eV (15%), the screened hybrid's by 0.27 (14%), and both ordered only 55% rightly. HSE06 had the measured type of doping in 24 of 26 cases, and the site, shape or spin in 10 of 14, some of them measured on thicker crystals, and two hosts' ionisation energies missed by 3% on average. Before doubtful measurements were set aside those were 25 of 29, 10 of 15 and, for three hosts, 6%. No formation energy was checked against a measurement. In r²SCAN+rVV10, and mostly in Mo and W dichalcogenides, a cell about twice as large moved formation energies and levels by 0.02 eV on average (under 1% of the mean energy or gap), though a shallow carrier's can move by 0.2. In that functional VASP repeated 49 formation energies to 0.02 eV on average (0.7% of their mean size), and 99 levels to under 0.01 eV (0.3% of the gap). In 59 cases from across this kind, a search with three times the starts found an HSE06 state that was over 0.1 eV lower (4% of a typical gap) at 10 of 195 charges, by up to 0.85 eV, though at none in a Mo or W dichalcogenide.", "definitions": "A defect counts as named while its guests stay near their sites and no other atom leaves its own by most of a bond. Other defects of the same atoms, such as swaps, weren't searched in full. Charge transition levels are thermodynamic, between the lowest shapes and spins found at each charge, and include the weakly screened energy of charging a sheet in vacuum. Of the band gaps, only the screened hybrid's and G₀W₀'s have that energy too, so a level just beyond another method's edge (a negative depth) can be inside a free sheet's gap. The screened hybrid's depths can be a few tenths of an eV too large, as its gap is mostly wider than G₀W₀'s and lacks spin–orbit coupling. A substrate or a dielectric would narrow the gap, and make donors and acceptors shallower. A carrier spreads over the cell if its mean weight on the outer half of the atoms is over 60% of that on all. A charge that is only such a carrier isn't counted, and a method that doesn't hold a charge has no value for its levels. A defect that is positive at mid-gap acts as a donor, and one that is negative as an acceptor, while a neutral one may still be a deep trap. There two charges are given where a level lies within 0.1 eV, and a neutral defect's spread carrier counts as given up. The screening length is 2π times the in-plane polarisability. One-electron levels are Kohn–Sham eigenvalues above that method's valence band, aligned by the far atoms with no charge correction. They're among the ten bands on either side of the last filled one, less those that spread over the cell. Without spin or spin–orbit coupling each holds two electrons. HSE06's solid reservoirs have r²SCAN+rVV10's cells, which are scaled to its own minimum unless they hold layers, chains or molecules. In a limit that is rich in one of the host's elements, the monolayer sets the other's, and no further compound is considered. A method in which the monolayer is unstable against its elements has no such limits. Heights count from the bent sheet, and nearest atoms are in Å from the defect's middle, with z along the normal. Moments are Hirshfeld's. A small v is a vacancy.", "notes": ["Cu_Zr(0) is counted, in r²SCAN+rVV10 and the runs that start from it, with another shape. There: One Cu lies on a site of Zr, with 5 Se at 2.43 (×4) and 3.02 Å. From it, that site's other neighbours are 1 Se at 3.08 Å. The sheet bends by 0.3 Å across the cell.", "Cu_Zr(-1) is counted, in r²SCAN+rVV10 and the runs that start from it, with another shape. There: One Cu lies on a site of Zr, with 4 Se at 2.43 Å and 1 Zr at 3.68 Å. From it, that site's other neighbours are 2 Se at 3.05 Å. The sheet bends by 0.4 Å across the cell.", "At the charge +2, r²SCAN+rVV10 didn't hold a further hole at the defect."], "host_values": {"lattice_constants_Å": {"HSE06": [3.792], "r²SCAN+rVV10": [3.793], "rev-vdW-DF2": [3.777]}, "bonds_in_HSE06_Å": {"Zr–Se": [2.69]}, "band_gap_eV": {"HSE06": 1.21, "screened hybrid": 1.82, "r²SCAN+rVV10": 0.84, "rev-vdW-DF2": 0.46, "r²SCAN+rVV10 with spin–orbit coupling": 0.69, "G₀W₀ from r²SCAN, on HSE06's structure": 1.74}, "valence_band_from_the_vacuum_eV": {"HSE06": -6.18, "screened hybrid": -6.5, "r²SCAN+rVV10": -5.99, "rev-vdW-DF2": -5.76, "r²SCAN+rVV10 with spin–orbit coupling": -5.83}, "static_screening_length_in_r²SCAN+rVV10_Å": 169.1, "carriers_trapped_by_the_perfect_sheet": {"about": "In the same cells and methods, the sheet with no defect was searched for a pair of holes or of electrons that traps itself, from joined atoms and broken bonds, and in HSE06 for a single carrier, from a few distortions. A positive depth means that they are lower trapped than in the band, and a negative one that the state is metastable. No barrier to trapping was calculated, and none of this was checked against a measurement.", "states": [{"carriers": "two holes", "structure_in_HSE06": "Of the host's atoms, these have drawn together: Se–Se from 3.79 to 2.39 Å. Of the host's atoms, these have drawn apart: Se–Zr from 2.69 to 3.69 Å (×2). The sheet bends by 0.3 Å across the cell.", "transition": "(+2/0)", "above_the_valence_band_eV": {"HSE06": -0.48, "screened hybrid": -0.25, "r²SCAN+rVV10": -0.73}}]}, "formation_energy_eV_per_formula_unit": {"HSE06": -4.71, "r²SCAN+rVV10": -4.49, "rev-vdW-DF2": -3.9}}, "formation_energy_when_neutral_eV": {"caution": "Some of these results are doubtful; see the notes after them.", "from fcc Cu and hcp Zr": {"HSE06": 5.85, "r²SCAN+rVV10": 5.97, "rev-vdW-DF2": 5.19}, "on the two limits": "They are lower bounds, since a guest's own compounds with the host's elements may form first, which can raise them by several eV.", "Zr-rich, with Cu from fcc Cu": {"HSE06": 5.85, "r²SCAN+rVV10": 5.97, "rev-vdW-DF2": 5.19}, "Se-rich, with Cu from fcc Cu": {"HSE06": 1.15, "r²SCAN+rVV10": 1.48, "rev-vdW-DF2": 1.29}, "notes_on_the_results": {"caution": ["The defect overlaps its images, so this value depends on the cell's size. In r²SCAN+rVV10 it moves by +0.27 eV from Γ to the zone's boundary. In r²SCAN+rVV10 and rev-vdW-DF2 a carrier spreads over the cell, unlike in HSE06. At the charge 0, r²SCAN+rVV10 has another shape or spin than HSE06, and rev-vdW-DF2 starts from that."]}}, "charge_with_the_Fermi_level_at_mid_gap": {"HSE06": "-1", "screened hybrid": "-1", "r²SCAN+rVV10": "-1", "rev-vdW-DF2": "-1"}, "charges_stable_within_the_gap": {"HSE06": [1, -1, -2], "screened hybrid": [1, 0, -1, -2]}, "charge_transition_levels": [{"transition": "(+1/0)", "caution": "Some of these results are doubtful; see the notes after them.", "from_the_vacuum_eV": {"HSE06": -5.7, "screened hybrid": -5.84, "r²SCAN+rVV10": -5.86, "rev-vdW-DF2": -5.85, "r²SCAN+rVV10 with spin–orbit coupling": -6.0}, "above_the_valence_band_eV": {"HSE06": 0.48, "screened hybrid": 0.66, "r²SCAN+rVV10": 0.13, "rev-vdW-DF2": -0.09, "r²SCAN+rVV10 with spin–orbit coupling": -0.16}, "below_the_conduction_band_eV": {"HSE06": 0.72, "screened hybrid": 1.17, "r²SCAN+rVV10": 0.71, "rev-vdW-DF2": 0.55, "r²SCAN+rVV10 with spin–orbit coupling": 0.85}, "notes_on_the_results": {"caution": ["In r²SCAN+rVV10, rev-vdW-DF2 and r²SCAN+rVV10 with spin–orbit coupling a carrier spreads over the cell, unlike in HSE06. At the charge 0, r²SCAN+rVV10 has another shape or spin than HSE06, and rev-vdW-DF2 starts from that. In HSE06 the charge 0 is never the lowest (negative U)."]}}, {"transition": "(0/-1)", "caution": "Some of these results are doubtful; see the notes after them.", "from_the_vacuum_eV": {"HSE06": -5.78, "screened hybrid": -5.75, "r²SCAN+rVV10": -5.83, "rev-vdW-DF2": -5.61, "r²SCAN+rVV10 with spin–orbit coupling": -5.69}, "above_the_valence_band_eV": {"HSE06": 0.4, "screened hybrid": 0.75, "r²SCAN+rVV10": 0.16, "rev-vdW-DF2": 0.15, "r²SCAN+rVV10 with spin–orbit coupling": 0.15}, "below_the_conduction_band_eV": {"HSE06": 0.8, "screened hybrid": 1.07, "r²SCAN+rVV10": 0.68, "rev-vdW-DF2": 0.31, "r²SCAN+rVV10 with spin–orbit coupling": 0.54}, "notes_on_the_results": {"caution": ["The defect overlaps its images, so this value depends on the cell's size. In r²SCAN+rVV10 it moves by -0.24 eV from Γ to the zone's boundary. In r²SCAN+rVV10, rev-vdW-DF2 and r²SCAN+rVV10 with spin–orbit coupling a carrier spreads over the cell, unlike in HSE06. At the charge 0, r²SCAN+rVV10 has another shape or spin than HSE06, and rev-vdW-DF2 starts from that. At the charge -1, r²SCAN+rVV10 has another shape or spin than HSE06, and rev-vdW-DF2 starts from that. In HSE06 the charge 0 is never the lowest (negative U)."]}}, {"transition": "(-1/-2)", "caution": "Some of these results are doubtful; see the notes after them.", "from_the_vacuum_eV": {"HSE06": -5.25, "screened hybrid": -5.42, "r²SCAN+rVV10": -5.25, "rev-vdW-DF2": -5.19, "r²SCAN+rVV10 with spin–orbit coupling": -5.24}, "above_the_valence_band_eV": {"HSE06": 0.93, "screened hybrid": 1.07, "r²SCAN+rVV10": 0.74, "rev-vdW-DF2": 0.57, "r²SCAN+rVV10 with spin–orbit coupling": 0.59}, "below_the_conduction_band_eV": {"HSE06": 0.27, "screened hybrid": 0.75, "r²SCAN+rVV10": 0.1, "rev-vdW-DF2": -0.11, "r²SCAN+rVV10 with spin–orbit coupling": 0.1}, "notes_on_the_results": {"caution": ["At the charge -1, r²SCAN+rVV10 has another shape or spin than HSE06, and rev-vdW-DF2 starts from that."]}}, {"transition": "(+1/-1)", "caution": "Some of these results are doubtful; see the notes after them.", "from_the_vacuum_eV": {"HSE06": -5.74, "screened hybrid": -5.79, "r²SCAN+rVV10": -5.84, "rev-vdW-DF2": -5.73, "r²SCAN+rVV10 with spin–orbit coupling": -5.84}, "above_the_valence_band_eV": {"HSE06": 0.44, "screened hybrid": 0.7, "r²SCAN+rVV10": 0.14, "rev-vdW-DF2": 0.03, "r²SCAN+rVV10 with spin–orbit coupling": -0.01}, "below_the_conduction_band_eV": {"HSE06": 0.76, "screened hybrid": 1.12, "r²SCAN+rVV10": 0.7, "rev-vdW-DF2": 0.43, "r²SCAN+rVV10 with spin–orbit coupling": 0.7}, "notes_on_the_results": {"caution": ["At the charge -1, r²SCAN+rVV10 has another shape or spin than HSE06, and rev-vdW-DF2 starts from that."]}}], "agreement_of_the_methods": "HSE06, r²SCAN+rVV10 and rev-vdW-DF2 agree on the sign of the formation energy from the elements, and span 0.78 eV, or 13% of the largest. HSE06, screened hybrid, r²SCAN+rVV10 and rev-vdW-DF2 agree on its charge at mid-gap. From the vacuum, the 4 functionals' (+1/0) levels span 0.16 eV, or 13% of HSE06's gap. From the vacuum, the 4 functionals' (0/-1) levels span 0.22 eV, or 18% of HSE06's gap. From the vacuum, the 4 functionals' (-1/-2) levels span 0.23 eV, or 19% of HSE06's gap. From the vacuum, the 4 functionals' (+1/-1) levels span 0.11 eV, or 9% of HSE06's gap.", "states": [{"charge": 1, "method": "HSE06", "net_spin_μB": 0, "structure": "One Se lies 0.21 Å along the normal and 1.13 Å sideways from a site of Zr, with 2 Se at 2.38 Å, 1 Cu at 2.40 Å and 2 Zr at 3.17 Å. From it, that site's other neighbours are 3 Se at 3.72 (×2) and 3.75 Å. One Cu lies 0.51 Å along the normal and 1.11 Å sideways from a site of Zr, with 4 Se at 2.39 (×3) and 2.41 Å and 2 Zr at 2.88 Å. A site of Se is empty, and around it Zr–Zr is 4.17 Å, against 3.79 Å in the perfect sheet. Those two sites are 2.69 Å apart. The sheet bends by 0.3 Å across the cell.", "Bader_charges_e": ["Se -0.15", "Cu +0.27"], "one_electron_levels_in_the_gap_eV": {"HSE06": [], "r²SCAN+rVV10 with spin–orbit coupling": []}, "charge_correction_eV": 0.42, "nearest_atoms": ["Se 0.34 -0.20 -0.28", "Cu -1.60 0.92 0.55", "Se 1.28 1.43 -1.73", "Se -0.60 -1.82 -1.73", "Se -0.63 2.74 1.77", "Se -2.69 -0.83 1.77", "Se -2.73 1.58 -1.47", "Zr -4.41 0.39 0.15", "Zr -2.54 3.62 0.15", "Zr 3.44 0.42 -0.43", "Zr 1.36 -3.20 -0.43", "Se -4.49 2.59 1.72", "Se 3.15 2.32 1.40", "Se -0.44 -3.89 1.40", "Se 3.22 -1.86 -1.82", "Se 3.14 -3.93 1.34", "Se 4.97 -0.75 1.34", "Zr 1.18 3.71 0.15", "Zr -2.63 -2.88 0.15"], "next_states_found": [{"higher_by_eV": {"HSE06": 0.7}, "net_spin_μB": 0, "structure": "One Cu lies 0.34 Å along the normal and 0.61 Å sideways from a site of Zr, with 5 Se at 2.39 (×2), 2.42, 2.45 and 2.61 Å and 2 Zr at 3.24 and 3.36 Å. From it, that site's other neighbours are 1 Se at 3.76 Å. Of the host's atoms, these have drawn together: Se–Se from 3.82 to 2.41 Å. The sheet bends by 0.6 Å across the cell."}]}, {"charge": 0, "method": "HSE06", "net_spin_μB": 1, "structure": "One Cu lies 0.39 Å along the normal and 0.69 Å sideways from a site of Zr, with 5 Se at 2.42 (×2), 2.50, 2.54 and 2.60 Å and 2 Zr at 3.14 and 3.25 Å. From it, that site's other neighbours are 1 Se at 3.77 Å. Of the host's atoms, these have drawn together: Se–Se from 3.82 to 2.41 Å. The sheet bends by 0.4 Å across the cell.", "largest_moments_μB": ["Cu 0.32", "Se 0.20", "Se 0.18", "Se 0.08", "Se 0.06"], "Bader_charges_e": ["Cu +0.50"], "one_electron_levels_in_the_gap_eV": {"HSE06": ["0.70: down, empty, 60% on Se, 27% on Cu, 12% on Zr"], "r²SCAN+rVV10 with spin–orbit coupling": ["0.36 (×2): empty"]}, "nearest_atoms": ["Cu 0.00 0.00 -0.40", "Se -0.02 -2.46 -0.84", "Se -1.39 -1.70 1.00", "Se 2.15 0.39 -1.45", "Se -0.01 1.62 1.41", "Se -1.90 0.56 -1.99", "Zr -1.79 2.58 -0.35", "Se 2.19 -1.82 2.06", "Zr 1.96 2.56 -0.02", "Zr 3.81 -0.71 0.43", "Zr -3.71 -0.61 -0.48", "Zr 2.08 -3.92 0.61", "Se 0.20 3.73 -1.71", "Zr -1.96 -4.19 0.02"], "next_states_found": [{"higher_by_eV": {"HSE06": 0.18}, "net_spin_μB": 1, "structure": "One Se lies 0.16 Å from the sheet's middle plane, bridging two atoms, with 1 Se at 2.37 Å, 1 Cu at 2.46 Å and 2 Zr at 2.82 and 2.99 Å. One Cu lies 0.51 Å along the normal and 1.00 Å sideways from a site of Zr, with 4 Se at 2.42 (×2), 2.44 and 2.46 Å and 2 Zr at 2.92 and 2.94 Å. From it, that site's other neighbours are 2 Se at 3.53 and 3.87 Å. A site of Se is empty, and around it Zr–Zr is 4.09 Å, against 3.79 Å in the perfect sheet. Those two sites are 2.69 Å apart. The sheet bends by 0.2 Å across the cell."}, {"higher_by_eV": {"HSE06": 0.33}, "net_spin_μB": 1, "structure": "One Cu lies on a site of Zr, with 4 Se at 2.43 Å and 2 Zr at 3.68 Å. From it, that site's other neighbours are 2 Se at 3.10 Å. The sheet bends by 0.4 Å across the cell."}]}, {"charge": -1, "method": "HSE06", "net_spin_μB": 0, "structure": "One Cu lies 0.42 Å along the normal and 0.97 Å sideways from a site of Zr, with 5 Se at 2.43 (×2), 2.46, 2.81 and 2.85 Å and 2 Zr at 2.91 and 2.95 Å. From it, that site's other neighbours are 1 Se at 3.84 Å. Of the host's atoms, these have drawn together: Se–Se from 3.82 to 2.41 Å. The sheet bends by 0.3 Å across the cell.", "Bader_charges_e": ["Cu +0.33"], "one_electron_levels_in_the_gap_eV": {"HSE06": [], "r²SCAN+rVV10 with spin–orbit coupling": ["0.34 (×2): empty"]}, "charge_correction_eV": 0.42, "nearest_atoms": ["Cu 0.00 0.00 -0.45", "Se -0.10 -2.78 -0.88", "Se -1.42 -2.02 0.98", "Se 2.14 0.15 -1.57", "Se -0.04 1.43 1.52", "Se -1.94 0.30 -1.94", "Zr -1.80 2.28 -0.21", "Zr 1.89 2.23 -0.04", "Se 2.14 -2.09 1.96", "Se 0.11 3.47 -1.68", "Zr 3.72 -0.97 0.26", "Zr -3.71 -0.91 -0.44", "Zr 1.98 -4.19 0.53", "Zr -1.97 -4.46 0.03"], "next_states_found": [{"higher_by_eV": {"HSE06": 0.12}, "net_spin_μB": 0, "structure": "One Cu lies on a site of Zr, with 4 Se at 2.43 Å and 2 Zr at 3.67 Å. From it, that site's other neighbours are 2 Se at 3.08 and 3.14 Å. The sheet bends by 0.4 Å across the cell."}, {"higher_by_eV": {"HSE06": 0.3}, "net_spin_μB": 2, "structure": "One Cu lies on a site of Zr, with 6 Se at 2.61 Å."}]}, {"charge": -2, "method": "HSE06", "net_spin_μB": 1, "structure": "One Cu lies 0.09 Å along the normal and 0.16 Å sideways from a site of Zr, with 5 Se at 2.56 (×4) and 2.80 Å and 4 Zr at 3.56 (×2) and 3.63 (×2) Å. From it, that site's other neighbours are 1 Se at 3.22 Å. The sheet bends by 0.2 Å across the cell.", "largest_moments_μB": ["Cu 0.40", "Se 0.12", "Se 0.12", "Se 0.12", "Se 0.12"], "Bader_charges_e": ["Cu +0.63"], "one_electron_levels_in_the_gap_eV": {"HSE06": [], "r²SCAN+rVV10 with spin–orbit coupling": ["0.57: empty"]}, "charge_correction_eV": 1.68, "nearest_atoms": ["Cu 0.00 0.00 -0.08", "Se 2.00 0.88 -1.41", "Se 0.24 -2.17 -1.41", "Se 0.03 2.03 1.47", "Se -1.74 -1.04 1.47", "Se -1.90 1.10 -1.81", "Se 2.22 -1.28 1.86", "Zr -1.75 3.10 -0.18", "Zr -3.56 -0.04 -0.18", "Zr 1.96 3.05 0.02", "Zr -1.67 -3.22 0.02", "Zr 2.05 -3.27 0.24", "Zr 3.85 -0.14 0.24"]}], "lowest_neutral_shapes_of_the_search": [{"method": "r²SCAN+rVV10, roughly, in the small cell", "above_the_lowest_eV": 0.0, "net_spin_μB": 1, "structure": "One Cu lies 0.38 Å along the normal and 0.69 Å sideways from a site of Zr, with 5 Se at 2.41 (×2), 2.49, 2.51 and 2.55 Å and 2 Zr at 3.11 and 3.26 Å. From it, that site's other neighbours are 1 Se at 3.74 Å. Of the host's atoms, these have drawn together: Se–Se from 3.82 to 2.46 Å. The sheet bends by 0.2 Å across the cell."}, {"method": "r²SCAN+rVV10, roughly, in the small cell", "above_the_lowest_eV": 0.03, "net_spin_μB": 1, "structure": "One Cu lies on a site of Zr, with 6 Se at 2.49 (×4) and 2.70 (×2) Å."}, {"method": "r²SCAN+rVV10, roughly, in the small cell", "above_the_lowest_eV": 0.38, "net_spin_μB": 1, "structure": "One Se lies 0.10 Å along the normal and 1.35 Å sideways from a site of Zr, with 1 Se at 2.38 Å, 1 Cu at 2.40 Å and 2 Zr at 2.83 and 3.03 Å. From it, that site's other neighbours are 4 Se at 3.06, 3.62, 3.72 and 3.96 Å. One Cu lies 0.49 Å along the normal and 1.02 Å sideways from a site of Zr, with 4 Se at 2.40 Å and 2 Zr at 2.90 and 2.92 Å. A site of Se is empty, and around it Zr–Zr is 4.09 Å, against 3.79 Å in the perfect sheet. Those two sites are 2.69 Å apart. The sheet bends by 0.2 Å across the cell."}], "run_times": ["r²SCAN+rVV10 single point in our DFT code (36 atoms): 15 s on 4 vCPUs (AMD EPYC).", "r²SCAN+rVV10 rough relaxations of the search, up to eight in turn, in our DFT code, 24 runs (36 atoms): 53 to 1,087 s each on 4 vCPUs (AMD EPYC 9755).", "relaxations with a learned potential, and not DFT (36 atoms): 3 s on one shared H100.", "r²SCAN+rVV10 single point in our DFT code, 6 runs (108 atoms): 42 to 211 s each on 16 vCPUs (AMD EPYC, AMD EPYC 9755, Intel Xeon 6975P-C).", "r²SCAN+rVV10 relaxation in our DFT code, 18 runs (108 atoms): 190 to 1,462 s each on 16 vCPUs (AMD EPYC 9755, Intel Xeon 6975P-C).", "HSE06 single point in our DFT code (108 atoms): 16 s on one H200.", "HSE06 relaxation in our DFT code, 16 runs (108 atoms): 14 to 53 s each on one H100.", "HSE06 search for a lower electronic state in our DFT code, 4 runs (108 atoms): 45 to 79 s each on one H100.", "r²SCAN+rVV10 search for a lower electronic state in our DFT code, 6 runs (108 atoms): 320 to 940 s each on 16 vCPUs (AMD EPYC 9755, Intel Xeon 6975P-C).", "screened hybrid single point in our DFT code (108 atoms): 32 s on one H200.", "screened hybrid single point with a search for a lower electronic state in our DFT code, 4 runs (108 atoms): 54 to 114 s each on one H100.", "rev-vdW-DF2 single point in our DFT code (108 atoms): 57 s on 16 vCPUs (AMD EPYC).", "rev-vdW-DF2 relaxation with a search for a lower electronic state in our DFT code, 4 runs (108 atoms): 125 to 453 s each on 16 vCPUs (AMD EPYC 9755, Intel Xeon 6975P-C).", "r²SCAN+rVV10 spin–orbit single point in our DFT code (108 atoms): 15 s on one H200.", "r²SCAN+rVV10 spin–orbit single point with a search for a lower electronic state in our DFT code, 4 runs (108 atoms): 24 to 53 s each on one H100."]}